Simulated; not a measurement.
{"formula": "Ga2S3", "space_group": "Cc", "property": "the optical frequencies, with the atoms that move in each", "method": {"name": "lattice dynamics at Γ, starting from the crystal as relaxed in optB86b-vdW", "program": "VASP 6.6.1", "run_in": "optB86b-vdW", "as_run": ["VASP calculated the vibrations at Γ from displacements in optB86b-vdW, for the relaxed crystal."], "in_general": "The harmonic frequencies at the zone centre of the primitive cell are calculated in the ground state's own method and magnetic order, for a metal or an insulator. They leave out the longitudinal shift, anharmonicity and the rest of the zone, so they can't show that a crystal is stable. Against 15 or more crystals' measurements, r²SCAN's and HSE06's highest frequency was typically 2 or 3% off, more if soft. Our DFT code gives the force constants, or VASP the forces on displaced atoms, from which our own scripts take them. The scripts impose the crystal's symmetry and the acoustic sum rule, and find the modes."}, "notes": ["VASP calculated the vibrations at Γ from displacements in optB86b-vdW, for the relaxed crystal."], "values": {"lowest_optical_vibration_at_Γ_in_cm⁻¹": 69, "highest_vibration_at_Γ_without_the_longitudinal_shift_in_cm⁻¹": 384}, "structure": {"cell": {"a": 11.152, "b": 6.416, "c": 7.064, "beta": 121.03}, "sites": [["Ga", "4a", 0, 0.0674, 0], ["Ga", "4a", 0.1587, 0.4031, 0.4912], ["S", "4a", 0.0233, 0.4182, 0.1065], ["S", "4a", 0.2074, 0.0844, 0.6336], ["S", "4a", 0.3618, 0.4009, 0.1139]], "relaxed_in": "optB86b-vdW", "starting_structure": "a measured one from the Crystallography Open Database"}, "notes_on_the_results": {"notes": ["Optical vibrations at Γ in cm⁻¹, each with the element that has the largest share of its kinetic energy: 69 (57% Ga), 78 (65% Ga), 83 (69% S), 95 (73% Ga), 109 (78% Ga), 110 (63% S), 135 (59% Ga), 140 (67% Ga), 141 (54% Ga), 151 (67% Ga), 169 (52% S), 228 (87% S), 260 (53% Ga), 272 (58% S), 281 (58% S), 290 (70% S), 304 (80% S), 311 (85% S), 313 (79% S), 316 (80% S), 328 (94% S), 329 (87% S), 331 (95% S), 372 (69% S), 374 (66% S), 384 (77% S), 384 (77% S). In a polar crystal these are the transverse frequencies.", "Each element's frequency in cm⁻¹, if one of its atoms moved in every primitive cell, all in step, with the other atoms held, as a root mean square over sites and directions: Ga 200 and S 271. The root mean square of all the frequencies at Γ, with the three acoustic ones as zero, is 245 cm⁻¹."]}, "run_times": {"this_calculation": ["VASP, optB86b-vdW forces in one displaced cell for Γ phonons, 30 runs (10 atoms, 72 k-points): 91 s to 2.4 min each on 16 vCPUs, summing to 58 min."]}}